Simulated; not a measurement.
{"material": "Mo₀.₇₅W₀.₂₅Se₂ on MoSSe", "family": "stacked monolayers of transition-metal dichalcogenides", "design": {"first": "MoSSe", "second": "Mo0.75W0.25Se2"}, "what": "The band offsets of one monolayer on another. The barrier for an electron is the second sheet's conduction edge less the first's, and for a hole the first's valence edge less the second's. Where a sheet's two faces are of different elements, the one named last faces the other sheet. A polar sheet's free structure may be given either way up. No sheet's stability was tested. Structures are Cartesian, in Å.", "method": "Each free sheet is relaxed in r²SCAN+rVV10 within its structure type, after a rough relaxation in PBEsol. Its band edges against the vacuum are HSE06's, with r²SCAN's shift by spin–orbit coupling. A slightly strained common cell, relaxed in r²SCAN+rVV10, adds the dipole that joining makes. It stands for a twisted or incommensurate stack, on which the spacing and binding depend. The sheets' mixing of states and screening of each other are left out, as are excitons, and an alloy is one ordered cell. All is in VASP, without spin polarisation.", "check_against_measurements": {"summary": "Five measured barriers for electrons, all between dichalcogenides of Mo, W or Pt, were missed by 0.07 eV on average, and the difference between two that share a sheet by 0.13 eV, against 0.29 for predicting no change. Three are differences of excitons' energies that neglect their binding, so are probably too small (Baranowski 2017, Catanzaro 2023, Zhao 2024), one is converted from a valence offset (Li 2021, with Goryca 2019's gaps), and the only one from tunnelling spectra was missed by 0.26 eV (Zhang 2025). No polar sheet, no sheet of Zr, Hf or Pd, and no gap or binding energy was checked.", "properties": {"barrier for electrons": {"bar": "missed, with only five measured junctions and four independent changes, where it asks for six of each (their error in a change was 0.13 eV, against 0.29 for predicting none)", "least_change_taken_as_resolved": "0.3 eV"}}, "failed": {"barrier for holes": "an error in a change of 1.12 eV, against a bar of 0.35 and 1.07 for predicting no change, mostly through three doubtful measurements among nine"}}, "caution": "Some of these results are doubtful; see the notes after them.", "first": {"name": "MoSSe", "formula": "MoSeS", "structure_type": "trigonal prisms, like MoS₂", "edges_against_the_facing_vacuum_eV": {"r2SCAN": {"valence": -5.475, "conduction": -3.816}, "HSE06": {"valence": -5.696, "conduction": -3.662}, "HSE06_with_spin_orbit_shift": {"valence": -5.606, "conduction": -3.668}}, "edges_in_this_cell's_zone": ["K", "K"], "gap_eV": 1.938, "least_direct_gap_eV": 1.938, "vacuum_rise_from_far_to_facing_side_eV": -0.748, "before_relaxing": {"symbols": ["S", "Mo", "Se"], "cell": [[3.1571, 0.0, 0.0], [-1.57855, 2.734129, 0.0], [0.0, 0.0, 17.374148]], "positions": [[-0.0, 1.822753, 7.0], [0.0, 0.0, 8.576602], [-0.0, 1.822753, 10.374148]]}, "relaxed": {"symbols": ["S", "Mo", "Se"], "cell": [[3.239897, 0.0, 0.0], [-1.619949, 2.805833, 0.0], [0.0, 0.0, 17.215508]], "positions": [[-0.0, 1.870555, 7.0], [-0.0, 0.0, 8.522285], [-0.0, 1.870555, 10.215508]]}}, "second": {"name": "Mo0.75W0.25Se2", "formula": "Mo3WSe8", "structure_type": "trigonal prisms, with the metals ordered in a 2×2 cell", "edges_against_the_facing_vacuum_eV": {"r2SCAN": {"valence": -5.492, "conduction": -3.923}, "HSE06": {"valence": -5.688, "conduction": -3.773}, "HSE06_with_spin_orbit_shift": {"valence": -5.556, "conduction": -3.78}}, "edges_in_this_cell's_zone": ["K", "K"], "gap_eV": 1.776, "least_direct_gap_eV": 1.776, "vacuum_rise_from_far_to_facing_side_eV": -0.0, "before_relaxing": {"symbols": ["Se", "Mo", "Se", "Se", "Mo", "Se", "Se", "Mo", "Se", "Se", "W", "Se"], "cell": [[6.7072, 0.0, 0.0], [-3.3536, 5.808606, 0.0], [0.0, 0.0, 17.349461]], "positions": [[-0.0, 1.936202, 7.0], [0.0, 0.0, 8.674731], [-0.0, 1.936202, 10.349461], [-1.6768, 4.840505, 7.0], [-1.6768, 2.904303, 8.674731], [-1.6768, 4.840505, 10.349461], [3.3536, 1.936202, 7.0], [3.3536, 0.0, 8.674731], [3.3536, 1.936202, 10.349461], [1.6768, 4.840505, 7.0], [1.6768, 2.904303, 8.674731], [1.6768, 4.840505, 10.349461]]}, "relaxed": {"symbols": ["Se", "Mo", "Se", "Se", "Mo", "Se", "Se", "Mo", "Se", "Se", "W", "Se"], "cell": [[6.615529, 0.0, 0.0], [-3.307764, 5.729216, 0.0], [0.0, 0.0, 17.323961]], "positions": [[0.001049, 1.910344, 7.00189], [-3.303195, 5.726578, 8.661981], [0.001049, 1.910344, 10.322072], [-1.653882, 4.774347, 7.0], [-1.653882, 2.869885, 8.661981], [-1.653882, 4.774347, 10.323961], [3.306716, 1.910344, 7.00189], [-0.00457, 5.726578, 8.661981], [3.306716, 1.910344, 10.322072], [1.653882, 4.773136, 7.00189], [1.653882, 2.864608, 8.661981], [1.653882, 4.773136, 10.322072]]}}, "alignment": "type I, with both carriers lowest in Mo₀.₇₅W₀.₂₅Se₂", "barriers_from_first_into_second_eV": {"electron": -0.09, "hole": -0.072}, "stack": {"principal_strains": [[-0.0095, -0.0095], [0.0098, 0.0098]], "spacing_A": 3.545, "rigid_binding_meV_per_A2": 17.47, "rise_of_second_sheet_by_the_dipole_eV": 0.022, "before_relaxing": {"symbols": ["S", "Mo", "Se", "S", "Mo", "Se", "S", "Mo", "Se", "S", "Mo", "Se", "S", "Mo", "Se", "S", "Mo", "Se", "S", "Mo", "Se", "S", "Mo", "Se", "S", "Mo", "Se", "S", "Mo", "Se", "S", "Mo", "Se", "S", "Mo", "Se", "S", "Mo", "Se", "Se", "Mo", "Se", "Se", "Mo", "Se", "Se", "Mo", "Se", "Se", "W", "Se", "Se", "Mo", "Se", "Se", "Mo", "Se", "Se", "Mo", "Se", "Se", "W", "Se", "Se", "Mo", "Se", "Se", "Mo", "Se", "Se", "Mo", "Se", "Se", "W", "Se"], "cell": [[11.570562, 0.0, 0.0], [-5.785281, 10.0204, 0.0], [0.0, 0.0, 23.815469]], "positions": [[-1.335065, 7.964933, 7.0], [-2.670129, 9.2496, 8.522285], [-1.335065, 7.964933, 10.215508], [1.780086, 7.194133, 7.0], [0.445022, 8.4788, 8.522285], [1.780086, 7.194133, 10.215508], [4.895238, 6.423333, 7.0], [3.560173, 7.708, 8.522285], [4.895238, 6.423333, 10.215508], [8.010389, 5.652533, 7.0], [6.675325, 6.9372, 8.522285], [8.010389, 5.652533, 10.215508], [-0.445022, 4.881733, 7.0], [-1.780086, 6.1664, 8.522285], [-0.445022, 4.881733, 10.215508], [2.670129, 4.110933, 7.0], [1.335065, 5.3956, 8.522285], [2.670129, 4.110933, 10.215508], [5.785281, 3.340133, 7.0], [4.450216, 4.6248, 8.522285], [5.785281, 3.340133, 10.215508], [8.900432, 2.569333, 7.0], [7.565368, 3.854, 8.522285], [8.900432, 2.569333, 10.215508], [0.445021, 1.798533, 7.0], [-0.890043, 3.0832, 8.522285], [0.445021, 1.798533, 10.215508], [3.560173, 1.027733, 7.0], [2.225108, 2.3124, 8.522285], [3.560173, 1.027733, 10.215508], [6.675324, 0.256933, 7.0], [5.34026, 1.5416, 8.522285], [6.675324, 0.256933, 10.215508], [4.005194, 9.506533, 7.0], [8.455411, 0.7708, 8.522285], [4.005194, 9.506533, 10.215508], [-4.450216, 8.735733, 7.0], [0.0, 0.0, 8.522285], [-4.450216, 8.735733, 10.215508], [5.129845, 1.840067, 16.813579], [0.307337, 6.85488, 15.153488], [5.129845, 1.840067, 13.493397], [-0.654213, 8.520333, 16.815469], [0.307336, 10.185785, 15.153488], [-0.654213, 8.520333, 13.491508], [2.239039, 3.509074, 16.813579], [-2.577311, 8.520332, 15.153488], [2.239039, 3.509074, 13.493397], [2.239039, 0.171058, 16.813579], [3.202641, 1.840066, 15.153488], [2.239039, 0.171058, 13.493397], [-0.655436, 5.1802, 16.813579], [0.307336, 0.174614, 15.153488], [-0.655436, 5.1802, 13.493397], [-0.654213, 1.840066, 16.815469], [0.307336, 3.505518, 15.153488], [-0.654213, 1.840066, 13.491508], [-3.546242, 6.849208, 16.813579], [8.993251, 1.840066, 15.153488], [-3.546242, 6.849208, 13.493397], [8.02432, 3.511192, 16.813579], [-2.58264, 5.1802, 15.153488], [8.02432, 3.511192, 13.493397], [5.129845, 8.520333, 16.813579], [6.092618, 3.514747, 15.153488], [5.129845, 8.520333, 13.493397], [5.131068, 5.180199, 16.815469], [6.092617, 6.845652, 15.153488], [5.131068, 5.180199, 13.491508], [2.239039, 10.189341, 16.813579], [3.20797, 5.180199, 15.153488], [2.239039, 10.189341, 13.493397], [2.239039, 6.851325, 16.813579], [3.202641, 8.520333, 15.153488], [2.239039, 6.851325, 13.493397]]}, "relaxed": {"symbols": ["S", "Mo", "Se", "S", "Mo", "Se", "S", "Mo", "Se", "S", "Mo", "Se", "S", "Mo", "Se", "S", "Mo", "Se", "S", "Mo", "Se", "S", "Mo", "Se", "S", "Mo", "Se", "S", "Mo", "Se", "S", "Mo", "Se", "S", "Mo", "Se", "S", "Mo", "Se", "Se", "Mo", "Se", "Se", "Mo", "Se", "Se", "Mo", "Se", "Se", "W", "Se", "Se", "Mo", "Se", "Se", "Mo", "Se", "Se", "Mo", "Se", "Se", "W", "Se", "Se", "Mo", "Se", "Se", "Mo", "Se", "Se", "Mo", "Se", "Se", "W", "Se"], "cell": [[11.570562, 0.0, 0.0], [-5.785281, 10.0204, 0.0], [0.0, 0.0, 24.084883]], "positions": [[-1.335524, 7.965429, 7.000557], [-2.67102, 9.249819, 8.53335], [-1.33759, 7.963437, 10.235767], [1.780632, 7.19421, 7.000345], [0.44368, 8.479239, 8.531718], [1.777627, 7.195936, 10.233081], [4.894442, 6.423744, 7.00036], [3.56019, 7.708884, 8.532599], [4.895002, 6.425236, 10.238843], [8.010203, 5.653598, 7.000335], [6.67548, 6.937113, 8.533554], [8.010924, 5.648684, 10.238721], [-0.445301, 4.881179, 7.000195], [-1.780574, 6.165702, 8.531438], [-0.444326, 4.879135, 10.231561], [2.669491, 4.110341, 7.0], [1.335368, 5.395898, 8.530324], [2.672802, 4.114285, 10.234948], [5.785399, 3.340197, 7.001083], [4.451378, 4.625747, 8.532509], [5.786304, 3.340594, 10.241245], [8.901334, 2.569798, 7.0004], [7.565819, 3.853164, 8.533079], [8.901419, 2.5669, 10.239536], [0.44557, 1.79866, 7.000655], [-0.889392, 3.081693, 8.531802], [0.448887, 1.799535, 10.237354], [3.560432, 1.026763, 7.000532], [2.226102, 2.312741, 8.53241], [3.561016, 1.029197, 10.240377], [6.676237, 0.256545, 7.000508], [5.340058, 1.542099, 8.533357], [6.672243, 0.257437, 10.240245], [4.004825, 9.50666, 7.000876], [8.454929, 0.770432, 8.533224], [4.002728, 9.507895, 10.239715], [-4.450145, 8.735203, 7.000856], [0.000176, -0.000296, 8.533869], [-4.449972, 8.734261, 10.240019], [5.128995, 1.839908, 17.082008], [0.307586, 6.856112, 15.43397], [5.129531, 1.839438, 13.779729], [-0.654032, 8.520214, 17.084883], [6.093305, 0.16527, 15.432968], [-0.65089, 8.523237, 13.782077], [2.239474, 3.508274, 17.082422], [-2.576228, 8.520756, 15.43231], [2.237541, 3.505415, 13.785806], [2.239538, 0.171592, 17.081992], [3.202785, 1.839337, 15.431832], [2.239232, 0.172202, 13.781117], [-0.656209, 5.180171, 17.082559], [0.306896, 0.175132, 15.431579], [-0.658037, 5.182383, 13.788607], [-0.65393, 1.840042, 17.084766], [0.306261, 3.504424, 15.433537], [-0.658294, 1.84066, 13.780466], [-3.545783, 6.848495, 17.082113], [8.993598, 1.840644, 15.432813], [-3.545719, 6.850816, 13.782543], [8.024897, 3.511958, 17.082101], [-2.583919, 5.181075, 15.432366], [8.022026, 3.513328, 13.781125], [5.129078, 8.520315, 17.081974], [6.091927, 3.515006, 15.432866], [5.129256, 8.519159, 13.780985], [5.131141, 5.180283, 17.084712], [6.092107, 6.844833, 15.431807], [5.131056, 5.176858, 13.779148], [8.025019, 0.16813, 17.082089], [3.209143, 5.17901, 15.433534], [8.025772, 0.16929, 13.781073], [2.239603, 6.851981, 17.082462], [3.20335, 8.520899, 15.431726], [2.24192, 6.849702, 13.787255]]}}, "notes_on_the_results": {"warnings": ["One barrier is too near zero for this method to settle the type of alignment."]}, "run_times": ["r²SCAN+rVV10 relaxation of a free sheet in VASP, on 10×10 k-points (3 atoms): 259 s on 16 vCPUs (AMD EPYC).", "r²SCAN and HSE06 bands of a free sheet in VASP, on 18×18 k-points (3 atoms): 279 s on 16 vCPUs (Intel Xeon).", "r²SCAN bands of a free sheet with spin–orbit coupling in VASP, on 36×36 k-points (3 atoms): 435 s on 16 vCPUs (Intel Xeon).", "r²SCAN+rVV10 relaxation of a free sheet in VASP, on 5×5 k-points (12 atoms): 1,054 s on 16 vCPUs (AMD EPYC).", "r²SCAN and HSE06 bands of a free sheet in VASP, on 6×6 k-points (12 atoms): 244 s on 60 vCPUs (AMD EPYC).", "r²SCAN bands of a free sheet with spin–orbit coupling in VASP, on 6×6 k-points (12 atoms): 216 s on 60 vCPUs (AMD EPYC).", "r²SCAN+rVV10 search for the stack's spacing in VASP, on 2×2 k-points (75 atoms): 1,115 s on 60 vCPUs (Intel Xeon).", "r²SCAN+rVV10 relaxation of the stack in VASP, on 2×2 k-points (75 atoms): 1,147 s on 60 vCPUs (AMD EPYC).", "r²SCAN+rVV10 energy and dipole of the stack in VASP, on 2×2 k-points (75 atoms): 612 s on 60 vCPUs (AMD EPYC).", "r²SCAN+rVV10 energy and dipole of the stack's lower sheet in VASP, on 2×2 k-points (39 atoms): 371 s on 60 vCPUs (AMD EPYC).", "r²SCAN+rVV10 energy and dipole of the stack's upper sheet in VASP, on 2×2 k-points (36 atoms): 435 s on 60 vCPUs (AMD EPYC)."]}